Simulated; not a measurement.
{"formula": "NiNb2Te2O10", "space_group": "P-1", "property": "orbital make-up of the electronic states", "method": {"name": "r²SCAN+U (U = 2.4 eV on Ni), with Löwdin's projections of the states", "program": "our DFT code", "known_error": "In our tests on eleven compounds of Cr to Ni, VASP's U, which acts on other orbitals than our DFT code's, gave the d states 1 to 9 points more of the valence edge, in one made the lowest empty state another band's, and moved the d states' centre up by up to 0.4 eV and the anion's p down by up to 0.6 in the five where those were compared, while another choice of orbitals often changes a share by 10 to 60% of itself."}, "notes": ["Our DFT code projects the states on free atoms' orbitals, made orthogonal by Löwdin's method, and our own script averages over energy, so counts and shares are approximate.", "A shell's centre is the mean energy of the middle 80% of its filled states, over all its element's atoms, and its marks are the means around their 10% and 90% points. Its count includes its share of the bonds, so a formally empty shell has one too.", "What a shell has below the lowest energy that is counted, as in the 2s bands of N, O and F, is left out, so its count can be short.", "Energies are from the valence-band top, and states are counted down to −12 eV, or −17 for Te 5s. A shell may have gaps between its marks, so its centre is a mean and needn't be a level. Weight in a distant band can pull a mark far out, and the centre too.", "The U lowers the filled states of the shell that it acts on and raises the empty ones, so these figures depend on its size.", "The shares of the highest filled and the lowest empty state are means over any states that are degenerate with them. Those within 0.3 eV can differ, since a flatter band nearby can outweigh that state.", "The rest of the states lies in shells that aren't named, such as most elements' outer s, or in no orbital, as between the atoms. Most metals' empty p shells aren't projected on, so their neighbours' counts and shares take in part of that weight.", "These states are calculated without spin–orbit coupling, which would split Te 5p.", "The remaining notes are on the crystal's structure and ground state.", "In our tests on oxides of divalent Mn or Ni, the gap in r²SCAN with a U was mostly too narrow, by up to 1.8 eV.", "r²SCAN+U can choose the wrong magnetic order, or give one to a crystal that really has none."], "caution": "The crystal's structure or ground state is in some doubt; see the notes after the results.", "structure": {"cell": {"a": 4.976, "b": 6.581, "c": 6.621, "alpha": 83.35, "beta": 71.04, "gamma": 68.72}, "sites": [["Ni", "1a", 0, 0, 0], ["Nb", "2i", 0.3535, 0.3814, 0.8713], ["Te", "2i", 0.2761, 0.2078, 0.4044], ["O", "2i", 0.019, 0.2995, 0.0345], ["O", "2i", 0.28, 0.4006, 0.5975], ["O", "2i", 0.3072, 0.9693, 0.6722], ["O", "2i", 0.3259, 0.8681, 0.1547], ["O", "2i", 0.3967, 0.4153, 0.1794]], "relaxed_in": "r²SCAN+U (U = 2.4 eV on Ni)", "starting_structure": "a calculated one from the Open Quantum Materials Database"}, "values": {"filled_shells": {"Ni 3d": {"electrons_per_atom": 8.2, "centre_eV": -2.26, "lower_mark_eV": -4.7, "upper_mark_eV": -0.6}, "Nb 4d": {"electrons_per_atom": 2.5, "centre_eV": -3.7, "lower_mark_eV": -5.7, "upper_mark_eV": -1.4}, "Te 5s": {"electrons_per_atom": 1.4, "centre_eV": -8.18, "lower_mark_eV": -10.6, "upper_mark_eV": -1.0}, "Te 5p": {"electrons_per_atom": 1.8, "centre_eV": -4.47, "lower_mark_eV": -6.1, "upper_mark_eV": -1.2}, "O 2p": {"electrons_per_atom": 4.9, "centre_eV": -2.7, "lower_mark_eV": -5.6, "upper_mark_eV": -0.8}}, "shares_within_0.3_eV_of_the_valence_band_top_percent": {"O 2p": 68, "Ni 3d": 20, "Te 5s": 3, "Te 5p": 3, "Nb 4d": 3, "the rest": 3}, "shares_within_0.3_eV_of_the_conduction_band_bottom_percent": {"Nb 4d": 60, "Te 5p": 19, "O 2p": 11, "Ni 3d": 2, "the rest": 7}, "shares_of_the_highest_filled_state_percent": {"O 2p": 68, "Ni 3d": 23, "Nb 4d": 2, "Te 5s": 2, "Te 5p": 1, "the rest": 3}, "shares_of_the_lowest_empty_state_percent": {"Nb 4d": 64, "Te 5p": 16, "O 2p": 11, "Te 5s": 1, "the rest": 8}}, "ground_state": {"method": "r²SCAN+U", "program": "our DFT code", "energy_above_hull_meV_per_atom": 10, "magnetic_order": "antiferromagnetic"}, "notes_on_the_results": {"notes": ["The remaining notes are on the crystal's structure and ground state.", "In rougher runs, whose k-points may differ, another magnetic order lies only 1.9 meV per Ni above the one that is given, and has a gap in r²SCAN+U that is about 0.3 eV narrower."]}, "run_times": {"this_property": ["Our DFT code, r²SCAN+U single point with density of states (30 atoms, 45 k-points, 539-point k-mesh for the density of states, spin-polarised): 2.2 min on 16 vCPUs (AMD EPYC)."]}}